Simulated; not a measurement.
{"formula": "KAg2", "space_group": "P6_3/mmc", "property": "electric field gradients and quadrupole couplings", "method": {"name": "r²SCAN", "program": "dft", "known_error": "In our tests on 74 crystals, 83 quadrupole couplings of various elements lay typically 10% from the measured ones, and within 25% four times in five, though small ones can be far off."}, "notes": ["The gradients are for atoms at rest. Vzz is the tensor's principal value of largest size. A coupling is the size of eQVzz/h, for the isotope's tabulated quadrupole moment Q (Stone, IAEA, INDC(NDS)-0833, 2021). A site's number counts its element's sites in the structure's order."], "caution": "Some of these results are doubtful; see the notes after them.", "values": {"sites": {"K": {"Vzz_1e21_V_per_m2": -0.74, "asymmetry": 0.0, "Vzz_axis": "along c (towards a neighbouring K)", "isotope": "39K", "quadrupole_coupling_size_MHz": 1.08, "highest_NQR_line_MHz": 0.542}, "Ag1": {"Vzz_1e21_V_per_m2": -11.8, "asymmetry": 0.0}, "Ag2": {"Vzz_1e21_V_per_m2": -10.1, "asymmetry": 0.18}}}, "structure": {"cell": {"a": 5.81, "c": 9.889}, "sites": [["K", "4f", "1/3", "2/3", 0.0608], ["Ag", "2a", 0, 0, 0], ["Ag", "6h", 0.8351, 0.6702, 0.25]], "relaxed_in": "r²SCAN", "starting_structure": "a calculated one from the Materials Project"}, "ground_state": {"method": "r²SCAN", "program": "dft", "energy_above_hull_meV_per_atom": 14, "magnetic_order": "none"}, "notes_on_the_results": {"notes": ["At Ag1 and Ag2, a coarser mesh of k-points may change the gradient by up to a quarter, or by 0.04 × 10²¹ V/m² where it is small.", "The remaining notes are on the crystal's structure and ground state.", "Learned potentials relaxed some other structures of this formula and put them higher, and DFT didn't calculate them, so one may still be lower."]}, "run_times": {"this_property": ["r²SCAN single point with electric field gradients (12 atoms, 847 k-points): 9 s on 16 vCPUs (AMD EPYC).", "r²SCAN single point with electric field gradients (12 atoms, 405 k-points): 15 s on 4 vCPUs (AMD EPYC).", "Together these used 3.4 vCPU-minutes."]}}